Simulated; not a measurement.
{"formula": "TiV3O8", "space_group": "Cm", "property": "magnetic ground state among collinear orders", "method": {"name": "r²SCAN", "program": "dft", "known_error": "On oxides and halides that come out as metals without a U in our tests, it told rightly whether a magnet has a net moment or is an antiferromagnet in 25 of 44, and gave moments to 32 of 38 that have no magnetic order. Its competing phases and elements may have used any of our builds. Put on one zero, their energies agreed within 0.13 meV per atom in nine of ten, but about one magnetic run in fifty ended in another state."}, "notes": ["The moments are spins alone, and a site's is that within a sphere whose radius is about 0.4 of its atom's shortest bond.", "A label such as V2 counts that element's sites, in the structure's order.", "The polarisation is averaged over about 0.1 eV.", "Without a U, r²SCAN can turn an insulating oxide or halide with moments into a metal.", "r²SCAN can give a metal moments that are too large, or that the real one lacks, and can choose the wrong order."], "caution": "Some of these results are doubtful; see the notes after them.", "structure": {"cell": {"a": 12.007, "b": 3.697, "c": 6.444, "beta": 106.81}, "sites": [["Ti", "2a", 0, 0, 0], ["V", "2a", 0.0946, 0, 0.5764], ["V", "2a", 0.2953, 0, 0.9794], ["V", "2a", 0.392, 0, 0.5575], ["O", "2a", 0.0602, 0, 0.2848], ["O", "2a", 0.1365, 0, 0.9138], ["O", "2a", 0.2493, 0, 0.6464], ["O", "2a", 0.3339, 0, 0.2908], ["O", "2a", 0.4584, 0, 0.9361], ["O", "2a", 0.5581, 0, 0.5778], ["O", "2a", 0.8262, 0, 0.9839], ["O", "2a", 0.9328, 0, 0.6296]], "relaxed_in": "r²SCAN", "starting_structure": "a calculated one from the Alexandria database"}, "values": {"magnetic_order": "ferromagnetic", "kind_of_order_is_decided_in_this_method": true, "net_moment_μB_per_formula_unit": 3.0, "magnetisation_T": 0.26, "site_moments_μB": {"Ti": 0.05, "V2": 0.97, "V1": 0.67, "V3": 0.73, "O7": -0.07, "O3": -0.08, "O6": -0.04, "O4": -0.12}, "spin_polarisation_at_fermi_level_percent": 100, "whole_band_gap_of_the_insulating_spin_eV": 3.37, "list_of_orders": [{"order": "parallel spins", "energy_meV_per_magnetic_atom": 0}, {"order": "spins opposed in all of the V1–V2 pairs at 2.99 Å, all of the V1–V3 pairs at 3.03 Å, all of the V2–V3 pairs at 3.25 Å, none at 3.57 Å, none of the V1–V3 pairs at 3.61 Å and none of the V2–V2 pairs at 3.70 Å", "energy_meV_per_magnetic_atom": 29}, {"order": "spins opposed in none of the V1–V2 pairs at 2.99 Å, none of the V1–V3 pairs at 3.03 Å, all of the V2–V3 pairs at 3.25 Å, none at 3.57 Å, all of the V1–V3 pairs at 3.61 Å and none of the V2–V2 pairs at 3.70 Å", "energy_meV_per_magnetic_atom": 30}, {"order": "spins opposed in none of the V1–V2 pairs at 2.99 Å, half of the V1–V3 pairs at 3.03 Å, all of the V2–V3 pairs at 3.25 Å, all at 3.57 Å, all of the V1–V3 pairs at 3.61 Å and all of the V2–V2 pairs at 3.70 Å (0.5 to 0.9 μB on V)", "energy_meV_per_magnetic_atom": 120}]}, "ground_state": {"method": "r²SCAN", "program": "dft", "energy_above_hull_meV_per_atom": 19}, "notes_on_the_results": {"notes": ["By their coarse meshes of k-points, the list's energies can be several meV off.", "The crystal's relaxation began in space group Cc with 24 atoms in the primitive cell, and ended within 0.03 Å of the higher symmetry of space group Cm.", "The pairs that O bridges at over 140° are V–O–V at 3.57 to 3.70 Å (146 to 170°).", "This is the lowest state found from 17 collinear starts. The list's distances and energies, per V, are from rougher runs with fewer k-points, on the structure relaxed from parallel spins. With the two compared states relaxed and with the full k-points, the best other state lies 26 meV per V higher. The list leaves out further states, from +42 up.", "It is a half-metal, with its gap in the minority spin."]}}